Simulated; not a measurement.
{"formula": "Zr6MnFe5", "space_group": "Immm", "property": "relaxed structure and formation energy", "method": {"name": "r²SCAN", "program": "dft", "known_error": "On magnetic metals in our tests, it missed measured formation enthalpies by 0.08 eV per atom and volumes by 2% on average. Its competing phases and elements may have used any of our builds. Put on one zero, their energies agreed within 0.13 meV per atom in nine of ten, but about one magnetic run in fifty ended in another state."}, "notes": ["A learned potential took the relaxation's first steps, and DFT finished it. No distortion of lower symmetry was looked for, except any that an order of spins or orbitals brings, so the crystal may be unstable against one.", "The hull is built from a list of measured and predicted phases of these elements, in the same method. Most of those were relaxed by a learned potential and then loosely by DFT, which in a few left the potential's cell as it was.", "In our tests the cohesive energies of 22 transition metals missed by 0.4 eV per atom on average, and a compound carries its elements' errors in proportion.", "The states at the Fermi level are averaged over about 0.1 eV.", "A label such as Zr1 counts that element's sites, in the structure's order.", "The formation energy is relative to ω-Zr (lower in r²SCAN than its usual form), antiferromagnetic δ-Mn (lower in r²SCAN than its usual form) and ferromagnetic bcc Fe.", "Our list of phases has no other structure of this formula, so none was compared.", "r²SCAN puts the magnetic metals Cr, Fe and Co too low in energy beside many of their compounds, so one that has been made can seem unstable, most of all where that element is among its competing phases. In our tests, the formation energies of CoSb, Co₂P, Zr₂Co, HfCo₂, FeGe, FeSi and Cr₃Si lay about 0.1 to 0.2 eV per atom above measured ones, but those of Pt's alloys with Cr or Fe (CrPt₃, FePt, FePt₃ and Fe₃Pt) lay about as far below.", "r²SCAN can give a metal moments that are too large, or that the real one lacks, and can choose the wrong order."], "values": {"formation_energy_eV_per_atom": -0.03, "energy_above_hull_meV_per_atom": 116, "cohesive_energy_eV_per_atom": 5.09, "band_gap_eV": 0.0, "states_at_fermi_level_per_eV_per_atom": 0.78, "unenhanced_sommerfeld_coefficient_mJ_per_K2_per_mol_of_atoms": 1.84, "density_g_per_cm3": 7.15, "volume_Å3_per_atom": 17.06, "magnetic_order": "ferrimagnetic", "kind_of_order_is_decided_in_this_method": true, "net_moment_μB_per_formula_unit": 7.16, "dimensions_of_bonding": 3, "is_polar": false, "nearest_neighbours_Å": {"Zr–Fe": 2.76, "Zr–Mn": 2.84}, "neighbours": {"Zr1": "6 Fe (2 at 2.76, 2 at 2.77 and 2 at 2.79 Å), 2 Mn at 2.84 Å and 6 Zr (1 at 3.13, 4 at 3.27 and 1 at 3.38 Å)", "Zr2": "7 Fe at 2.78 to 2.85 Å, 1 Mn at 2.87 Å and 6 Zr at 3.17 to 3.32 Å", "Mn": "8 Zr (4 at 2.84 and 4 at 2.87 Å) and 6 Fe (4 at 3.16 and 2 at 3.26 Å)", "Fe1": "8 Zr (4 at 2.77 and 4 at 2.83 Å), 4 Fe at 3.25 Å and 2 Mn at 3.26 Å", "Fe2": "8 Zr (2 at 2.76, 4 at 2.83 and 2 at 2.85 Å), 2 Mn at 3.16 Å and 4 Fe (2 at 3.26 and 2 at 3.30 Å)", "Fe3": "8 Zr (2 at 2.78 and 6 at 2.79 Å) and 6 Fe (2 at 3.25, 2 at 3.26 and 2 at 3.30 Å)"}, "lowest_mixture_of_other_formulas": [{"formula": "ZrFe2", "space_group": "Fd-3m", "share_of_atoms": 0.625, "formation_energy_eV_per_atom": -0.199, "structure_is_from": "the Materials Project"}, {"formula": "Zr", "share_of_atoms": 0.25}, {"formula": "ZrMn2", "space_group": "P6_3/mmc", "share_of_atoms": 0.125, "formation_energy_eV_per_atom": -0.171, "structure_is_from": "the Materials Project"}], "energy_above_that_mixture_meV_per_atom": 116}, "structure": {"cell": {"a": 4.567, "b": 6.512, "c": 13.765}, "sites": [["Zr", "4g", 0, 0.2597, 0], ["Zr", "8l", 0, 0.2454, 0.3299], ["Mn", "2b", 0, 0.5, 0.5], ["Fe", "2c", 0.5, 0.5, 0], ["Fe", "4i", 0, 0, 0.1588], ["Fe", "4j", 0.5, 0, 0.3322]], "relaxed_in": "r²SCAN", "before_relaxation": {"source": "a guess, made by putting other elements into a known structure and scaling its cell", "space_group": "Immm", "cell": {"a": 4.481, "b": 6.335, "c": 13.432}, "sites": [["Zr", "4g", 0, 0.2532, 0], ["Zr", "8l", 0, 0.2484, 0.3321], ["Mn", "2b", 0, 0.5, 0.5], ["Fe", "2c", 0.5, 0.5, 0], ["Fe", "4i", 0, 0, 0.1679], ["Fe", "4j", 0.5, 0, 0.333]]}}, "run_times": {"relaxation_and_ground_state": ["The learned potential PET-OMat, first guess at the structure, which DFT may not use (12 atoms): 7 s on 4 vCPUs (Intel Xeon).", "r²SCAN single point (12 atoms, 48 k-points, spin-polarised): 87 s on 4 vCPUs (Intel Xeon).", "r²SCAN single point, 2 runs (12 atoms, spin-polarised, light settings): 28 s (240 k-points) and 29 s (192 k-points) on 16 vCPUs (Intel Xeon).", "r²SCAN relaxation, 6 runs (spin-polarised): from 16 s (12 atoms, 192 k-points, 8 steps) to 1.7 min (24 atoms, 96 k-points, 5 steps) on 16 vCPUs, summing to 5.6 min.", "r²SCAN single point, 39 runs (spin-polarised): from 6 s (12 atoms, 240 k-points, light settings) to 3.0 min (24 atoms, 120 k-points, light settings) on 16 vCPUs, summing to 24 min.", "r²SCAN single point (24 atoms, 24 k-points, spin-polarised): 40 s on 4 vCPUs (Intel Xeon).", "r²SCAN single point with band energies (12 atoms, 480 k-points, bands at 193 k-points, spin-polarised): 55 s on 16 vCPUs (Intel Xeon).", "Together these used 8.4 vCPU-hours."]}}